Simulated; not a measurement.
{"formula": "Sr2Pt3AuBi4", "space_group": "P-4m2", "property": "electric field gradients and quadrupole couplings", "method": {"name": "r²SCAN+rVV10", "program": "dft", "known_error": "These runs use's own PAW data, which differ from the ground state's."}, "notes": ["Spin–orbit coupling is left out, which can move the gradients at and beside Pt, Au and Bi. In our tests it moved some heavy elements' by next to nothing, and Bi's in Bi₂Se₃ by over half."], "values": {"sites": {"Sr": {"Vzz_1e21_V_per_m2": -0.8, "asymmetry": 0.19, "isotope": "87Sr", "quadrupole_coupling_size_MHz": 5.92, "highest_NQR_line_MHz": 0.984}, "Pt1": {"Vzz_1e21_V_per_m2": -5.48, "asymmetry": 0.0}, "Pt2": {"Vzz_1e21_V_per_m2": -3.09, "asymmetry": 0.34}, "Au": {"Vzz_1e21_V_per_m2": -5.41, "asymmetry": 0.0, "isotope": "197Au", "quadrupole_coupling_size_MHz": 71.6, "highest_NQR_line_MHz": 35.8}, "Bi1": {"Vzz_1e21_V_per_m2": -22.1, "asymmetry": 0.0, "Vzz_axis": "along c", "isotope": "209Bi", "quadrupole_coupling_size_MHz": 225, "highest_NQR_line_MHz": 37.5}, "Bi2": {"Vzz_1e21_V_per_m2": -22.0, "asymmetry": 0.0, "Vzz_axis": "along c", "isotope": "209Bi", "quadrupole_coupling_size_MHz": 225, "highest_NQR_line_MHz": 37.4}, "Bi3": {"Vzz_1e21_V_per_m2": 7.56, "asymmetry": 0.34, "Vzz_axis": "at right angles to c", "isotope": "209Bi", "quadrupole_coupling_size_MHz": 77.1, "highest_NQR_line_MHz": 12.7}}}, "structure": {"cell": {"a": 4.859, "c": 10.925}, "sites": [["Sr", "2g", 0, 0.5, 0.2351], ["Pt", "1a", 0, 0, 0], ["Pt", "2g", 0, 0.5, 0.6236], ["Au", "1b", 0.5, 0.5, 0], ["Bi", "1c", 0.5, 0.5, 0.5], ["Bi", "1d", 0, 0, 0.5], ["Bi", "2g", 0, 0.5, 0.8687]], "relaxed_in": "r²SCAN+rVV10", "starting_structure": "a calculated one from the Alexandria database"}, "ground_state": {"method": "r²SCAN+rVV10", "program": "dft", "energy_above_hull_meV_per_atom": 64, "magnetic_order": "none"}, "notes_on_the_results": {"notes": ["The gradients are for atoms at rest. Vzz is the tensor's principal value of largest size. A coupling is the size of eQVzz/h, for the isotope's tabulated quadrupole moment Q (Stone, IAEA, INDC(NDS)-0833, 2021, and for Bi arXiv:2503.19488). A site's number counts its element's sites in the structure's order.", "By Löwdin's projections in the DFT code, Bi1's p orbital along the axis of Vzz holds 1.19 electrons, and the two across it 1.02 each on average; Bi2's p orbital along the axis of Vzz holds 1.19 electrons, and the two across it 1.03 each on average; Bi3's p orbital along the axis of Vzz holds 1.18 electrons, and the two across it 1.15 each on average. These counts move charge from anions to cations, so they compare only between sites with like neighbours, and to about 0.03 electron. In our tests an imbalance of under 0.2 electron followed the gradient poorly.", "The gradient at Pt1 and Pt2 is what is left of large parts that cancel.", "The gradient at Au is less sure than the known error says. Those of linear gold(I) were 11 to 38% too small, and those of square-planar gold(III) up to 1.9 mm/s off, most of all where the measured one is near zero.", "At Sr, Pt1, Pt2 and Au, a coarser mesh of k-points may change the gradient by up to a quarter, or by 0.04 × 10²¹ V/m² where it is small.", "We haven't compared a gradient at Pt1 and Pt2 with measurement, so the known error doesn't cover it."]}, "run_times": {"this_property": ["r²SCAN+rVV10 single point with electric field gradients (10 atoms, 1,568 k-points): 2.2 min on 4 vCPUs (Intel Xeon).", "r²SCAN+rVV10 single point with electric field gradients on a coarser k-mesh as a check (10 atoms, 726 k-points): 2.5 min on 4 vCPUs (Intel Xeon).", "r²SCAN+rVV10 single point (10 atoms, 384 k-points): 49 s on 4 vCPUs (AMD EPYC).", "Together these used 22 vCPU-minutes."]}}